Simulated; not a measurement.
{"formula": "C7H12O4", "space_group": "C2", "property": "refractive index and optical absorption", "method": {"name": "r²SCAN+rVV10 by independent particles, moved to HSE06's gap, without excitons, local fields, phonons or spin–orbit coupling", "program": "dft", "known_error": "In our tests on three crystals of molecules or rare-gas atoms the refractive index was 6 to 9% too high, partly because their relaxed cells are denser than the measured ones."}, "notes": ["The onsets rest on HSE06's gap, which is too narrow in such crystals, and leave out excitons, which lower a real edge and so take back much of that error, or reverse it. In our two tests, that gap lay 0.3 and 0.4 eV above the measured edge of absorption.", "Coordinates of k are in the reciprocal axes of the conventional cell.", "The remaining notes are on the crystal's structure and ground state.", "In a crystal of molecules, the gap in r²SCAN+rVV10 was typically 35 to 45% narrower than by G₀W₀ in our tests."], "structure": {"cell": {"a": 15.519, "b": 5.363, "c": 9.408, "beta": 105.7}, "sites": [["C", "4c", 0.0609, 0, 0.341], ["C", "4c", 0.0964, 0.2913, 0.1554], ["C", "4c", 0.1231, 0.4771, 0.7077], ["C", "4c", 0.1334, 0.1561, 0.3022], ["C", "4c", 0.1772, 0.9617, 0.1046], ["C", "4c", 0.1993, 0.6293, 0.6805], ["C", "4c", 0.2087, 0.9948, 0.2718], ["H", "4c", 0.0063, 0.1202, 0.3514], ["H", "4c", 0.0239, 0.313, 0.1269], ["H", "4c", 0.033, 0.8632, 0.2545], ["H", "4c", 0.0601, 0.5754, 0.6609], ["H", "4c", 0.0867, 0.9003, 0.4447], ["H", "4c", 0.1288, 0.4688, 0.1489], ["H", "4c", 0.1192, 0.2952, 0.6546], ["H", "4c", 0.1312, 0.4471, 0.8255], ["H", "4c", 0.1611, 0.2905, 0.3899], ["H", "4c", 0.1888, 0.6591, 0.5622], ["H", "4c", 0.1973, 0.8572, 0.8456], ["H", "4c", 0.2484, 0.642, 0.3022], ["O", "4c", 0.1154, 0.1292, 0.0423], ["O", "4c", 0.2028, 0.8027, 0.0334], ["O", "4c", 0.2028, 0.8714, 0.7445], ["O", "4c", 0.215, 0.7641, 0.3445]], "relaxed_in": "r²SCAN+rVV10", "starting_structure": "a measured one from the Crystallography Open Database"}, "values": {"refractive_index_at_long_wavelengths": 1.56, "electronic_permittivity": 2.44, "refractive_index_at_589_nm": 1.57, "refractive_index_at_589_nm_by_polarisation": {"at 34° from a": 1.55, "at 18° from c": 1.57, "along b": 1.59}, "birefringence_at_long_wavelengths": 0.041, "birefringence_at_589_nm": 0.042, "abbe_number": 70, "onset_of_direct_absorption_at_1_per_μm_eV": 5.93, "onset_above_band_gap_eV": 0.06, "onset_of_direct_absorption_at_10_per_μm_eV": 7.43, "direct_absorption_at_589_nm_per_μm": 0, "efficiency_of_an_ideal_solar_cell_0.5_μm_thick_by_direct_absorption_percent": 0.0}, "ground_state": {"method": "r²SCAN+rVV10", "program": "dft", "energy_above_hull_meV_per_atom": 162, "magnetic_order": "none"}, "notes_on_the_results": {"notes": ["Every transition is moved up by 1.33 eV, which makes the least direct gap 5.91 eV, as in HSE06. The band gap in HSE06 is 5.87 eV, and without phonons nothing is absorbed between the two.", "The transition across r²SCAN+rVV10's least direct gap, at a point near k = (0.69, 0, −0.03), is weak: its Kane energy 2|p|²/m is 0.06 eV, as a mean over polarisations. No transition at that point up to 3.0 eV higher has a mean Kane energy of 1 eV.", "Some polarisation reaches 1 per μm at 5.91 eV, and at 6.06 eV all of them do, a spread of 0.15 eV. The first polarisation lies along b and the last at 16° from c, 90° apart. In between, the strongest absorption falls back to 1.4 per μm, at 6.06 eV.", "Up to 13 eV, the mean ε₂, smoothed by 0.1 eV, has peaks of 0.19 at 6.2 eV, 1.3 at 7.8 eV and 0.77 at 9.4 eV.", "The remaining notes are on the crystal's structure and ground state.", "Its volume ends 5% smaller than in the measured structure from which it began. The calculation leaves out thermal and zero-point expansion."]}, "run_times": {"this_property": ["HSE06 single point with band energies (46 atoms, 16 k-points, bands at 4 k-points): 29 s on 16 vCPUs (AMD EPYC).", "r²SCAN+rVV10 single point with independent-particle optics (46 atoms, 60 k-points, 164 bands, k·p interpolation between the k-points): 34 s on 16 vCPUs (AMD EPYC).", "r²SCAN+rVV10 single point with independent-particle optics (46 atoms, 60 k-points, 1 k-point for the optics, 70 empty bands): 22 s on 16 vCPUs (AMD EPYC).", "Together these used 23 vCPU-minutes."]}}